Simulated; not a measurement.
{"formula": "KMnCl3", "space_group": "P4/mbm", "property": "Bader charges", "method": {"name": "r²SCAN+U (U = 1.7 eV on Mn), with Bader's analysis of the density", "program": "our DFT code", "known_error": "In our tests on over 100 crystals, our DFT code's and VASP's mean charges of an element differed by 0.01 e in the median, and by about 0.3 e at most, in perchlorates, where our DFT code's match a calculation with all the electrons."}, "notes": ["A Bader charge is not an oxidation state: in a salt it's usually smaller, and in an alloy it also counts how the atoms share the space.", "Our own script averages the atoms' charges, and gives any maximum of the density on a bond between two like atoms of a non-metal or metalloid to those atoms.", "The remaining notes are on the crystal's structure and ground state.", "In our tests on five chlorides and bromides, the gap in r²SCAN with a U was up to 1.5 eV too narrow.", "r²SCAN+U can choose the wrong magnetic order, or give one to a crystal that really has none."], "caution": "The crystal's structure or ground state is in some doubt; see the notes after the results.", "structure": {"cell": {"a": 6.979, "c": 5.142}, "sites": [["K", "2c", 0, 0.5, 0.5], ["Mn", "2a", 0, 0, 0], ["Cl", "2b", 0, 0, 0.5], ["Cl", "4g", 0.1939, 0.6939, 0]], "relaxed_in": "r²SCAN+U (U = 1.7 eV on Mn)", "starting_structure": "a calculated one from the Materials Cloud three-dimensional crystals database, as copied in the data set Massive Atomic Diversity"}, "values": {"mean_charges_e": {"K": 0.89, "Mn": 1.47, "Cl": -0.79}, "mean_basin_volumes_Å3": {"K": 22.0, "Mn": 11.3, "Cl": 30.7}}, "ground_state": {"method": "r²SCAN+U", "program": "our DFT code", "energy_above_hull_meV_per_atom": 10, "magnetic_order": "antiferromagnetic"}, "notes_on_the_results": {"notes": ["The remaining notes are on the crystal's structure and ground state.", "The crystal lies 10 meV per atom above another structure of this formula, one from the Materials Project in space group Pnma."]}, "run_times": {"this_property": ["Our DFT code, r²SCAN+U single point with Bader charges (20 atoms, 72 k-points, spin-polarised): 32 s on 16 vCPUs (AMD EPYC)."]}}